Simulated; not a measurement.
{"formula": "Y4RhSnGe4", "space_group": "C2/m", "property": "Mössbauer parameters", "of": {"nucleus": "119Sn"}, "method": {"name": "r²SCAN", "program": "dft", "known_error": "In our tests its isomer shifts missed 27 measured ones by 0.12 mm/s on average, and its splittings were typically a quarter off, and too large for tin(II)."}, "notes": ["The parameters are for atoms at rest. Velocities are for the γ ray of 23.87 keV. The splitting has the sign of eQVzz, for the excited level's tabulated quadrupole moment Q of −132 mb (Stone, IAEA, INDC(NDS)-0833, 2021). A site's number counts its element's sites in the structure's order.", "The isomer shift is against CaSnO₃ or SnO₂, from the density at the nucleus by a straight line that is fitted to the measured shifts of 27 sites. How well it ranks similar crystals hasn't been tested.", "Spin–orbit coupling is left out, which can move the gradients at and beside Sn. In our tests it moved some heavy elements' by next to nothing, and Bi's in Bi₂Se₃ by over half."], "structure": {"cell": {"a": 20.336, "b": 4.238, "c": 10.398, "beta": 104.62}, "sites": [["Y", "4i", 0.277, 0, 0.1555], ["Y", "4i", 0.3726, 0, 0.5071], ["Y", "4i", 0.3725, 0, 0.86], ["Y", "4i", 0.457, 0, 0.2246], ["Rh", "4i", 0.2402, 0, 0.6026], ["Sn", "2a", 0, 0, 0], ["Sn", "2c", 0, 0, 0.5], ["Ge", "4i", 0.0624, 0, 0.2818], ["Ge", "4i", 0.1356, 0, 0.6935], ["Ge", "4i", 0.1474, 0, 0.9508], ["Ge", "4i", 0.1963, 0, 0.351]], "relaxed_in": "r²SCAN", "starting_structure": "a guess, made by putting other elements into another crystal's structure, and relaxing or resizing it with learned potentials"}, "values": {"sites": {"Sn1": {"isomer_shift_mm_per_s": 2.24, "quadrupole_splitting_mm_per_s": 1.61, "Vzz_1e21_V_per_m2": -19.3, "asymmetry": 0.2, "Vzz_axis": "along b"}, "Sn2": {"isomer_shift_mm_per_s": 2.14, "quadrupole_splitting_mm_per_s": 1.42, "Vzz_1e21_V_per_m2": -16.3, "asymmetry": 0.56, "Vzz_axis": "along b"}}, "mean_isomer_shift_mm_per_s": 2.19}, "ground_state": {"method": "r²SCAN", "program": "dft", "energy_above_hull_meV_per_atom": 0, "magnetic_order": "none"}, "notes_on_the_results": {"notes": ["By Löwdin's projections, Sn1's valence shell holds 1.44 s and 2.70 p electrons, of which the p orbital along the axis of Vzz holds 1.11 electrons, and the two across it 0.79 each on average; Sn2's valence shell holds 1.41 s and 2.69 p electrons, of which the p orbital along the axis of Vzz holds 1.10 electrons, and the two across it 0.80 each on average. These counts move charge from anions to cations, so they compare only between sites with like neighbours, and to about 0.03 electron. In our tests such counts followed large changes of a gradient, but not always those of about 10%. In a few test crystals an s electron was worth about +3.6 mm/s of shift, and a p electron −0.4."]}, "run_times": {"this_property": ["r²SCAN single point with electric field gradients, 2 runs (20 atoms): 24 s (192 k-points) and 42 s (480 k-points) on 16 vCPUs (AMD EPYC).", "r²SCAN single point (20 atoms, 192 k-points): 32 s on 16 vCPUs (AMD EPYC).", "Together these used 26 vCPU-minutes."]}}